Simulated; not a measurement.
{"formula": "Li2InNpO6", "space_group": "R3", "property": "relaxed structure and formation energy", "method": {"name": "r²SCAN", "program": "dft", "known_error": "On compounds of Pa to Cm in our tests, with or without rVV10, it missed over 50 measured formation enthalpies by 0.07 to 0.08 eV per atom and 147 volumes by 2.2% on average."}, "notes": ["The values with spin–orbit coupling rest on a further run, with no atom moved. All the others leave it out. With Pa to Cm we haven't tested the coupling's effect on the formation energy against measurement, and it can differ much between functionals and between programs.", "The hull is built from a list of measured and predicted phases of these elements, in the same method. Most of those were relaxed by a learned potential and then loosely by DFT, which in a few left the potential's cell as it was.", "In our tests the cohesive energies of Th to Cm missed by up to 1 eV per atom.", "A label such as Li1 counts that element's sites, in the structure's order.", "The formation energy is relative to bcc Li, tetragonal In, α-Np and O₂ molecules.", "Our list of phases has no other structure of this formula, so none was compared.", "Neptunium has no stable isotope, so this crystal is radioactive.", "Where empty 5f levels set the gap, that in r²SCAN can be far narrower than a hybrid functional's, and we haven't tested it against measurement.", "With spin–orbit coupling a gap in r²SCAN is usually too narrow, so it needn't be nearer the real one than the gap without."], "values": {"formation_energy_eV_per_atom": -2.332, "energy_above_hull_meV_per_atom": 77, "cohesive_energy_eV_per_atom": 5.03, "band_gap_eV": 1.16, "gap_is_direct": true, "least_direct_gap_eV": 1.16, "density_g_per_cm3": 6.61, "volume_Å3_per_atom": 11.6, "magnetic_order": "none", "formation_energy_with_spin_orbit_eV_per_atom": -2.374, "band_gap_with_spin_orbit_eV": 0.94, "least_direct_gap_with_spin_orbit_eV": 0.98, "dimensions_of_bonding": 3, "is_polar": true, "nearest_neighbours_Å": {"Li–O": 1.98, "Np–O": 2.01, "In–O": 2.14}, "neighbours": {"Li1": "6 O (3 at 1.98 and 3 at 2.36 Å) [LiO₆ octahedron, uneven bonds, angles 77 to 110°]", "Li2": "6 O (3 at 1.98 and 3 at 2.51 Å) [LiO₆ octahedron, uneven bonds, angles 67 to 112°]", "In": "6 O (3 at 2.14 and 3 at 2.19 Å) [InO₆ octahedron, angles 84 to 95°]", "Np": "6 O at 2.01 Å [NpO₆ octahedron, angles 87 to 94°]", "O1": "2 Li at 1.98 and 2.36 Å, 1 Np at 2.01 Å and 1 In at 2.19 Å", "O2": "2 Li at 1.98 and 2.51 Å, 1 Np at 2.01 Å and 1 In at 2.14 Å"}, "shortest_distances_of_other_pairs_Å": {"Li–In": 3.03, "Li–Np": 3.11, "Li–Li": 3.77, "In–Np": 3.84}, "lowest_mixture_of_other_formulas": [{"formula": "Li2NpO4", "space_group": "Pnma", "share_of_atoms": 0.7, "formation_energy_eV_per_atom": -2.779, "structure_is_by_analogy": true}, {"formula": "In2O3", "space_group": "Ia-3", "share_of_atoms": 0.25, "formation_energy_eV_per_atom": -1.851, "structure_is_from": "the Materials Project"}, {"formula": "O2", "space_group": "C2/m", "share_of_atoms": 0.05, "formation_energy_eV_per_atom": -0.028, "structure_is_from": "the Materials Project"}], "energy_above_that_mixture_meV_per_atom": 77}, "structure": {"cell": {"a": 5.287, "c": 14.378}, "sites": [["Li", "3a", 0, 0, 0], ["Li", "3a", 0, 0, 0.487], ["In", "3a", 0, 0, 0.2109], ["Np", "3a", 0, 0, 0.7066], ["O", "9b", 0.0267, 0.3346, 0.7814], ["O", "9b", 0.0342, 0.6735, 0.2883]], "relaxed_in": "r²SCAN", "before_relaxation": {"source": "a calculated one from the Alexandria database", "space_group": "R3", "cell": {"a": 5.361, "c": 14.54}, "sites": [["Li", "3a", 0, 0, 0], ["Li", "3a", 0, 0, 0.4869], ["In", "3a", 0, 0, 0.2103], ["Np", "3a", 0, 0, 0.7058], ["O", "9b", 0.0291, 0.3334, 0.7804], ["O", "9b", 0.0376, 0.6763, 0.2878]]}}, "notes_on_the_results": {"notes": ["DFT reaches this structure both by itself and after a learned potential has taken the relaxation's first steps. No distortion of lower symmetry was looked for, except any that an order of spins or orbitals brings, so the crystal may be unstable against one.", "Through its 6 O, Li1 shares a face with 1 In, edges with 3 Np, and corners with 6 Li (Li–O–Li 120 to 125°) and 3 In. Through its 6 O, Li2 shares a face with 1 Np, edges with 3 In, and corners with 6 Li (Li–O–Li 120 to 125°) and 3 Np. Through its 6 O, In shares a face with 1 Li, edges with 3 Li, and corners with 3 Li and 6 Np. Through its 6 O, Np shares a face with 1 Li, edges with 3 Li, and corners with 3 Li and 6 In.", "No moments survive from a start with parallel spins.", "The band gap is direct, at the zone-boundary point k = (0.5, 0, 0.5). The conduction bands are as low at the zone-boundary point k = (0, 0.5, 1), to within 0.01 eV. Here k is in the reciprocal axes of the conventional cell."]}, "run_times": {"relaxation_and_ground_state": ["The learned potential PET-OMat, first guess at the structure, which DFT may not use (10 atoms): 9 s on 4 vCPUs (AMD EPYC).", "r²SCAN single point, 4 runs (10 atoms): from 7 s (4×4×4 k-mesh) to 38 s (98 k-points, spin-polarised) on 4 vCPUs (Intel Xeon), summing to 88 s.", "r²SCAN single point, 2 runs (10 atoms, 98 k-points, spin-polarised): 9 to 10 s each on 16 vCPUs (AMD EPYC).", "r²SCAN relaxation, 2 runs (10 atoms): 34 s (4×4×4 k-mesh, 5 steps) and 63 s (98 k-points, 10 steps) on 4 vCPUs (Intel Xeon).", "r²SCAN single point with band energies, 3 runs (10 atoms, 98 k-points): from 18 s (bands at 38 k-points) to 24 s (bands at 92 k-points) on 4 vCPUs (Intel Xeon), summing to 61 s.", "r²SCAN+SOC single point with band energies (10 atoms, 4×4×4 k-mesh, bands at 11 k-points): 50 s on 4 vCPUs (Intel Xeon).", "r²SCAN+SOC single point with band energies (10 atoms, 4×4×4 k-mesh, with a search for the band edges over many further k-points): 33 s on 16 vCPUs (AMD EPYC).", "Together these used 34 vCPU-minutes."]}}